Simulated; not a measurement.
{"formula": "Rb2NaRhH6", "space_group": "P-3m1", "property": "lattice thermal conductivity", "of": {"temperature_K": 600}, "method": {"name": "the phonons' Boltzmann equation with three-phonon, four-phonon and isotope scattering, and wave-like tunnelling between branches, on forces from r²SCAN", "program": "The DFT code, phono3py 4.13 and FourPhonon 1.3, with our own scripts for the force constants", "known_error": "In our tests near 300 K, some in PBEsol, crystals that were too anharmonic for this method or had imaginary modes came out at 0.3 to 4 times the measured value."}, "notes": ["The crystal is taken as perfectly ordered, and any mixing of its elements on one kind of site, as in a solid solution, would usually lower the conductivity, and greatly if their masses differ widely.", "Wavevectors q are in the reciprocal axes of the conventional cell.", "The remaining notes are on the crystal's structure and ground state.", "The gap in r²SCAN is typically 20 to 30% too narrow, by our tests."], "caution": "Some of these results are doubtful; see the notes after them.", "values": {"conductivity_W_per_m_K": null}, "structure": {"cell": {"a": 6.067, "c": 5.594}, "sites": [["Rb", "2d", "1/3", "2/3", 0.3229], ["Na", "1a", 0, 0, 0], ["Rh", "1b", 0, 0, 0.5], ["H", "6i", 0.1309, 0.8691, 0.6708]], "relaxed_in": "r²SCAN", "starting_structure": "a calculated one from the Alexandria database"}, "ground_state": {"method": "r²SCAN", "program": "dft", "energy_above_hull_meV_per_atom": 0, "magnetic_order": "none"}, "notes_on_the_results": {"notes": ["The conductivity isn't settled, since in displacements as large as thermal motion's at 600 K the cubic forces are 30.2% of the harmonic ones, and we trust force constants of the lattice at rest only up to 30%. The fitted force constants give no imaginary phonon.", "The calculation gives its phonons a mean width of 25.2% of their frequencies, counting none as over 100%, which is too wide for the method, whose limit is 8%. That width may be the method's error, since the crystal has stiff bonds, with phonons up to 1822 cm⁻¹, and where such bonds swing, as in a molecular ion, this method can overstate four-phonon scattering. Without four-phonon scattering, whose calculated rates are unsure once they are so high, the mean width would be 4.7%. The solution itself came to 1.90 W/(m K), as a mean over directions. That and the figures below may be far off, and count as no values. In our tests, crystals that were too anharmonic mostly came out at 0.4 to 0.9 times their measured conductivities, but CuI at 4 times. The force constants were fitted to the forces in 96 randomly displaced supercells, with Born charges found by perturbation theory with r²SCAN.", "By direction, the solution came to 1.59 W/(m K) in the plane of a and b, and 2.51 along c.", "The heat capacity is 1.79 MJ/(m³ K). In displacements as large as classical thermal motion's, the cubic forces are 30% of the harmonic ones. The strongest bonds set that figure, which says little of a loosely held atom. Over all the modes, most of which carry little heat, the phonons' widths are on average 25.2% of their frequencies, and would be 4.7% without four-phonon scattering. Four-phonon collisions make 17% of the scattering of those that carry the heat.", "Half of the heat is carried by phonons below 40 cm⁻¹, and nine tenths below 118, in a spectrum that reaches 1822 and whose widest gap runs from 915 to 1386. Half is carried by free paths of over 8.4 nm, in modes that hold 2.5% of the heat capacity. Half is carried by phonons that are faster than 2.0 km/s, and half by those that live longer than 4.8 ps. These medians follow whichever modes still carry the heat, so more scattering can raise them.", "By frequency, in steps of 20 cm⁻¹ from zero, the shares of the heat are 12, 37, 15, 7, 10, 9, 3 and 3%, with 3% above 160. By branch, counted from the lowest at each wavevector, the first 6 carry 24, 22, 18, 4, 2 and 4%, and the other 24 together 26%.", "These are the 8 modes with the largest shares of the heat on this mesh of 891 wavevectors, each with its number of equivalent wavevectors, its frequency, speed and lifetime, and their joint share: branch 3 at q = (1/9, 0, 0), ×6, 23 cm⁻¹, 3.1 km/s, 15 ps, 3.3%; branch 2 at q = (1/9, 0, 0), ×6, 14 cm⁻¹, 1.9 km/s, 30 ps, 2.4%; branch 2 at q = (1/9, 0, 1/11), ×6, 22 cm⁻¹, 2.5 km/s, 21 ps, 2.4%; branch 2 at q = (0, 1/9, 1/11), ×6, 22 cm⁻¹, 2.6 km/s, 19 ps, 2.3%; branch 1 at q = (1/9, 0, 0), ×6, 8 cm⁻¹, 1.2 km/s, 71 ps, 2.3%; branch 3 at q = (0, 0, 1/11), ×2, 21 cm⁻¹, 3.5 km/s, 30 ps, 2.1%; branch 1 at q = (1/9, 0, 1/11), ×6, 15 cm⁻¹, 1.8 km/s, 34 ps, 2.0%; branch 3 at q = (0, 1/9, 1/11), ×6, 24 cm⁻¹, 2.6 km/s, 15 ps, 2.0%. The modes nearest Γ also stand for the longer waves that the mesh misses, so their shares, and those of the lowest frequencies, depend on the mesh. The four-phonon rates are sampled at random, so the lifetime and share of a mode that is scattered mostly that way can be far off.", "It would be 29% higher without four-phonon scattering, the same with one isotope of each element, and 2% lower by relaxation times, which treat every collision as resisting the flow. Tunnelling between modes gives 29% of it, or 0.54 W/(m K), which is left out of the shares of the heat above. Our own correction for the longest sound waves, which phono3py's mesh samples poorly, gives 7% of the conductivity. In grains of 100 nm, whose walls scatter every phonon, it is 1.68 W/(m K), or 88% as much. That includes 0.54 W/(m K) of tunnelling, which was calculated again with the walls' scattering added to the modes' widths. Of the heat in those grains, tunnelling aside, half is carried below 47 cm⁻¹ and nine tenths below 121, and the lowest three branches carry 59%. With tunnelling, the conductivity within such a grain is 1.41 W/(m K) along a, 1.41 along b and 2.20 along c. Tunnelling isn't calculated again for the mean values without four-phonon scattering and with one isotope of each element, but is held at 0.54 W/(m K).", "By the fitted force constants, the lowest optical mode at Γ is 62 cm⁻¹, moving the atoms mostly along c, with 100% of its kinetic energy on Rb; and the lowest mode of the waves that double the cell, at A, is 32 cm⁻¹, moving the atoms mostly perpendicular to c, with 60% of its kinetic energy on Rb and 38% on Rh. Under 40 cm⁻¹ the fit can be off by tens of cm⁻¹, and can hide a weak instability. A mode can be low because its atoms are heavy, so these shares needn't show which atom is held most loosely.", "At 600 K its phonons are strongly damped. Heat then also shifts their frequencies, which is left out, and can change the value by a third or more. The widths and the four-phonon share may be too high, and the conductivity too low, since the crystal has stiff bonds, with phonons up to 1822 cm⁻¹, and where such bonds swing, as in a molecular ion, this method can overstate four-phonon scattering. Hydrogen's zero-point motion is large, and its effect on the force constants is left out. In our test, r²SCAN gave LiH 1.5 times its measured conductivity, and NaH 3 times a pressed pellet's.", "A separate calculation of its harmonic spectrum, by frozen waves, found no imaginary mode at its own wavevectors."]}, "run_times": {"this_property": ["Drawing of randomly displaced supercells: 1 s on 4 vCPUs (Intel Xeon).", "r²SCAN single point, 72 runs: from 4 s (40 atoms, 12 k-points) to 16 s (50 atoms, 9 k-points) on 16 vCPUs, summing to 9.4 min.", "r²SCAN single point, 28 runs: from 7 s (30 atoms, 12 k-points) to 9 s (40 atoms, 2×2×2 k-mesh) on 4 vCPUs (AMD EPYC), summing to 3.8 min.", "r²SCAN DFPT permittivity and Born charges with their ground state (10 atoms, 4×4×4 k-mesh, further k-points of its own for the field's response): 10 s on 16 vCPUs (Intel Xeon).", "phono3py and FourPhonon, phonon Boltzmann transport with three-phonon scattering and randomly sampled four-phonon processes, after a fit of force constants to given forces (10 atoms, 891 three-phonon q-points): 3.7 min on 16 vCPUs (Intel Xeon).", "Together these used 3.8 vCPU-hours."]}}